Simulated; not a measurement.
{"series": "Al(C2H5)3Cl* + NiCl* → Al(C2H5)2Cl* + Ni(C2H5)Cl*, on the clean faces of conductors", "what_changes": "the face", "about": "These values are gathered from the members' own records, and the series may have further members that aren't given here. A pair of members is compared in the methods that have both. The methods disagree on it if two put it in opposite orders, each by more than any stated margin, and it's otherwise too close to tell if one is within that margin. Signs are counted likewise. A percentage is null where the mean size is within the margin. Agreement between methods doesn't show that they're right.", "quantities": [{"quantity": "the reaction's energy, in eV", "methods_and_checks": ["Plane-wave PAW DFT. rev-vdW-DF2 made the structures and vibrations, from starts that learned potentials proposed, and r²SCAN+rVV10, optB88-vdW and RPBE are single points on those structures. optB88-vdW is close kin to rev-vdW-DF2, so their agreement shows little, and RPBE has no dispersion, so it binds large fragments too weakly. A star marks what is adsorbed. Each fragment is alone in its cell on a clean face, where a film that grows is crowded and rough. Energies are electronic, with no zero-point energy unless they say so. Against 9 binding energies of H, O and small molecules on Ru, Rh and Ir, derived from measurements, the mean absolute error was 0.33 eV (29% of the mean size) in rev-vdW-DF2, 0.49 (43%) in r²SCAN+rVV10, 0.33 (29%) in optB88-vdW and 0.29 (25%) in RPBE. In rev-vdW-DF2, all of them were too strong. RPBE's error is mostly that of NH₃ and two alkanes, which it binds too weakly or not at all. In rev-vdW-DF2, 7 differences between them of over 0.2 eV (0.61 on average) were 25% off, and 100% had the right sign. So rev-vdW-DF2 missed our pass mark (0.2 eV and 25%, with differences under 50% off and 85% right in sign). Trends between faces are barely tested. No measured case had a halogen, a precursor or a large ligand, or was on Mo or a compound. In all 26 whole reactions that were checked against tabulated enthalpies (of metal halides, carbonyls and RuO₄), all four methods put the way from the gaseous precursor to the film too far uphill, by a mean 1.6 to 1.9 eV a molecule (47% to 57% of the mean size). Their spread doesn't show this error, and how it's shared among the steps is unknown."], "members": [{"member": "NiAl(100)", "rev-vdW-DF2": -0.75, "r²SCAN+rVV10": -0.88, "optB88-vdW": -0.66, "RPBE": -0.54}, {"member": "NiAl(110)", "rev-vdW-DF2": -0.93, "r²SCAN+rVV10": -1.09, "optB88-vdW": -0.81, "RPBE": -0.84}, {"member": "Ni₂Al₃(10-11)", "rev-vdW-DF2": -0.37, "r²SCAN+rVV10": -0.38, "optB88-vdW": -0.35, "RPBE": -0.32}], "agreement": {"all methods but RPBE": {"on_each_member's_sign": {"agree": 3, "disagree": 0}, "on_each_pair's_order": {"agree": 3, "disagree": 0}}, "all methods": {"on_each_member's_sign": {"agree": 3, "disagree": 0}, "on_each_pair's_order": {"agree": 3, "disagree": 0}}, "r²SCAN+rVV10 against rev-vdW-DF2": {"on_each_member's_sign": {"agree": 3, "disagree": 0}, "on_each_pair's_order": {"agree": 3, "disagree": 0}, "mean_difference": -0.1, "mean_absolute_difference_as_percent_of_the_mean_size": 14.6, "mean_absolute_difference_in_changes_between_members_as_percent_of_their_mean_size": 26.8}, "optB88-vdW against rev-vdW-DF2": {"on_each_member's_sign": {"agree": 3, "disagree": 0}, "on_each_pair's_order": {"agree": 3, "disagree": 0}, "mean_difference": 0.0767, "mean_absolute_difference_as_percent_of_the_mean_size": 11.2, "mean_absolute_difference_in_changes_between_members_as_percent_of_their_mean_size": 17.9}, "RPBE against rev-vdW-DF2": {"on_each_member's_sign": {"agree": 3, "disagree": 0}, "on_each_pair's_order": {"agree": 3, "disagree": 0}, "mean_difference": 0.117, "mean_absolute_difference_as_percent_of_the_mean_size": 17.1, "mean_absolute_difference_in_changes_between_members_as_percent_of_their_mean_size": 28.6}}}, {"quantity": "the barrier, as the rise from the reactants to the highest of them, the top and the products, in eV", "methods_and_checks": ["Plane-wave PAW DFT. rev-vdW-DF2 made the structures and vibrations, from starts that learned potentials proposed, and r²SCAN+rVV10, optB88-vdW and RPBE are single points on those structures. optB88-vdW is close kin to rev-vdW-DF2, so their agreement shows little, and RPBE has no dispersion, so it binds large fragments too weakly. A star marks what is adsorbed. Each fragment is alone in its cell on a clean face, where a film that grows is crowded and rough. Energies are electronic, with no zero-point energy unless they say so. Against 15 barriers of small molecules on Ru, Rh, Ir and NiAl, derived from measurements (three are those of functionals that match molecular beams, one of them RPBE), the mean absolute error was 0.41 eV (46% of the mean size) in rev-vdW-DF2, 0.50 (55%) in r²SCAN+rVV10, 0.35 (39%) in optB88-vdW and 0.16 (18%) in RPBE. On average rev-vdW-DF2 put the 7 from the gas 0.56 eV (77%) too low, the 5 splittings on the surface 0.29 eV (31%) too low and the 3 recombinations 0.28 eV (22%) too high. In rev-vdW-DF2, 29 differences between them of over 0.2 eV (0.87 on average) were 58% off, and 86% had the right sign. So rev-vdW-DF2 missed our pass mark (0.2 eV and 25%, with differences under 50% off and 85% right in sign). RPBE met it. Trends between faces are barely tested. No measured case had a halogen, a precursor or a large ligand, or was on Mo or a silicide. In all 26 whole reactions that were checked against tabulated enthalpies (of metal halides, carbonyls and RuO₄), all four methods put the way from the gaseous precursor to the film too far uphill, by a mean 1.6 to 1.9 eV a molecule (47% to 57% of the mean size). Their spread doesn't show this error, and how it's shared among the steps is unknown."], "members": [{"member": "NiAl(100)", "rev-vdW-DF2": 0.55, "r²SCAN+rVV10": 0.45, "optB88-vdW": 0.62, "RPBE": 0.76}, {"member": "NiAl(110)", "note": "On the lowest proposed path DFT couldn't converge this step's saddle, so the barrier is only an estimate, which may be too high or too low.", "r²SCAN+rVV10": 0.0, "optB88-vdW": 0.1, "RPBE": 0.0}, {"member": "Ni₂Al₃(10-11)", "r²SCAN+rVV10": 1.15, "optB88-vdW": 1.15, "RPBE": 1.41}]}]}